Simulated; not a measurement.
{"series": "Dopants on 3.12% of the P sites of InAlP₂ (6.8×10²⁰ cm⁻³)", "what_changes": "the dopant", "about": "These values are gathered from the members' own records, and the series may have further members that aren't given here. A pair of members is compared in the methods that have both. The methods disagree on it if two put it in opposite orders, each by more than any stated margin, and it's otherwise too close to tell if one is within that margin. Signs are counted likewise. A percentage is null where the mean size is within the margin. Agreement between methods doesn't show that they're right.", "quantities": [{"quantity": "free electrons for each dopant, with holes negative", "methods_and_checks": ["Plane-wave PAW calculations in VASP 6.6.1 (our patched build) of ordered supercells with the undoped lattice, on r²SCAN's structures (with rVV10 in a layered host), with no spin–orbit coupling. Our own script unfolds their bands onto the host's."], "members": [{"member": "C", "note": "In TASK the conduction edge is another state than in the other methods.", "HSE06": -1.0, "r²SCAN": -1.0, "TASK": -1.0, "LAK": -1.0}, {"member": "O", "note": "In r²SCAN, TASK and LAK it has a moment. In r²SCAN, TASK and LAK other states lie between the host's edges, so the cell's own gap is narrower. In TASK the conduction edge is another state than in the other methods.", "r²SCAN": 0.0, "TASK": 0.0, "LAK": 0.0}, {"member": "Si", "note": "In HSE06, r²SCAN, TASK and LAK it has a moment. In r²SCAN and TASK its carriers are neither clearly free nor clearly bound. In HSE06, r²SCAN, TASK and LAK a band edge isn't well defined. In TASK the conduction edge is another state than in the other methods.", "HSE06": 0.0, "LAK": 0.0}, {"member": "S", "note": "In TASK the conduction edge is another state than in the other methods.", "HSE06": 1.0, "r²SCAN": 1.0, "TASK": 1.0, "LAK": 1.0}, {"member": "Ge", "note": "In r²SCAN, TASK and LAK it has a moment. In r²SCAN and TASK a band edge isn't well defined. In LAK other states lie between the host's edges, so the cell's own gap is narrower. In TASK the conduction edge is another state than in the other methods.", "r²SCAN": 0.0, "TASK": 0.0, "LAK": 0.0}, {"member": "Se", "note": "In TASK the conduction edge is another state than in the other methods.", "HSE06": 1.0, "r²SCAN": 1.0, "TASK": 1.0, "LAK": 1.0}, {"member": "Te", "note": "In TASK the conduction edge is another state than in the other methods.", "HSE06": 1.0, "r²SCAN": 1.0, "TASK": 1.0, "LAK": 1.0}], "agreement": {"margin": 0.15, "all methods": {"on_each_member's_sign": {"agree": 4, "disagree": 0, "too_close_to_tell": 3}, "on_each_pair's_order": {"agree": 15, "disagree": 0, "too_close_to_tell": 4}}, "r²SCAN against LAK": {"on_each_member's_sign": {"agree": 4, "disagree": 0, "too_close_to_tell": 2}, "on_each_pair's_order": {"agree": 11, "disagree": 0, "too_close_to_tell": 4}, "mean_difference": 0.0, "mean_absolute_difference_as_percent_of_the_mean_size": 0.0, "mean_absolute_difference_in_changes_between_members_as_percent_of_their_mean_size": 0.0}, "TASK against LAK": {"on_each_member's_sign": {"agree": 4, "disagree": 0, "too_close_to_tell": 2}, "on_each_pair's_order": {"agree": 11, "disagree": 0, "too_close_to_tell": 4}, "mean_difference": 0.0, "mean_absolute_difference_as_percent_of_the_mean_size": 0.0, "mean_absolute_difference_in_changes_between_members_as_percent_of_their_mean_size": 0.0}, "HSE06 against LAK": {"on_each_member's_sign": {"agree": 4, "disagree": 0, "too_close_to_tell": 1}, "on_each_pair's_order": {"agree": 7, "disagree": 0, "too_close_to_tell": 3}, "mean_difference": 0.0, "mean_absolute_difference_as_percent_of_the_mean_size": 0.0, "mean_absolute_difference_in_changes_between_members_as_percent_of_their_mean_size": 0.0}}}, {"quantity": "the gap between the cell's own filled and empty bands, at the undoped lattice, in eV", "methods_and_checks": ["Plane-wave PAW calculations in VASP 6.6.1 (our patched build) of ordered supercells with the undoped lattice, on r²SCAN's structures (with rVV10 in a layered host), with no spin–orbit coupling. Our own script unfolds their bands onto the host's. It's over the k-points that were run, and counts the dopant's own bands. It's negative where they overlap, and isn't given where the carriers are clearly free or a band is partly filled. "], "members": [{"member": "C", "note": "In TASK the conduction edge is another state than in the other methods."}, {"member": "O", "note": "In r²SCAN, TASK and LAK it has a moment. In r²SCAN, TASK and LAK other states lie between the host's edges, so the cell's own gap is narrower. In TASK the conduction edge is another state than in the other methods.", "r²SCAN": 0.417, "TASK": 0.967, "LAK": 0.685}, {"member": "Si", "note": "In HSE06, r²SCAN, TASK and LAK it has a moment. In r²SCAN and TASK its carriers are neither clearly free nor clearly bound. In HSE06, r²SCAN, TASK and LAK a band edge isn't well defined. In TASK the conduction edge is another state than in the other methods.", "HSE06": 0.347, "r²SCAN": 0.045, "TASK": 0.106, "LAK": 0.276}, {"member": "S", "note": "In TASK the conduction edge is another state than in the other methods."}, {"member": "Ge", "note": "In r²SCAN, TASK and LAK it has a moment. In r²SCAN and TASK a band edge isn't well defined. In LAK other states lie between the host's edges, so the cell's own gap is narrower. In TASK the conduction edge is another state than in the other methods.", "r²SCAN": 0.165, "TASK": 0.331, "LAK": 0.502}, {"member": "Se", "note": "In TASK the conduction edge is another state than in the other methods."}, {"member": "Te", "note": "In TASK the conduction edge is another state than in the other methods."}], "agreement": {"margin": 0.01, "all methods": {"on_each_member's_sign": {"agree": 3, "disagree": 0}, "on_each_pair's_order": {"agree": 3, "disagree": 0}}, "TASK against r²SCAN": {"on_each_member's_sign": {"agree": 3, "disagree": 0}, "on_each_pair's_order": {"agree": 3, "disagree": 0}, "mean_difference": 0.259, "mean_absolute_difference_as_percent_of_the_mean_size": 123.9, "mean_absolute_difference_in_changes_between_members_as_percent_of_their_mean_size": 131.5}, "LAK against r²SCAN": {"on_each_member's_sign": {"agree": 3, "disagree": 0}, "on_each_pair's_order": {"agree": 3, "disagree": 0}, "mean_difference": 0.279, "mean_absolute_difference_as_percent_of_the_mean_size": 133.3, "mean_absolute_difference_in_changes_between_members_as_percent_of_their_mean_size": 28.5}}}, {"quantity": "the change in the gap between the host's band edges, at the undoped lattice, in eV", "methods_and_checks": ["Plane-wave PAW calculations in VASP 6.6.1 (our patched build) of ordered supercells with the undoped lattice, on r²SCAN's structures (with rVV10 in a layered host), with no spin–orbit coupling. Our own script unfolds their bands onto the host's. None of these functionals has the carriers' dynamical screening, which narrows a real doped crystal's gap, and only the hybrid has part of their exchange. The gap's narrowing by carriers missed our check: for Si in β-Ga₂O₃ and Zn in GaAs, HSE06 gave only about 12% of that inferred from measurements, and the meta-GGAs about 5%. For 11 isovalent dopants in tetrahedral hosts and In₂O₃, HSE06's change of gap, with the lattice free, always had the measured sign, and a median error of 0.02 eV, or 18% (15 to 34% in the meta-GGAs). It missed our check on the differences between one host's dopants. The array's shape matters. For 147 dopants in two shapes of cell, scaled to one concentration, r²SCAN's change of gap differed by a median of 0.012 eV (28% of it), and for one in ten by over 0.04 eV, or more than its own size. The edges are the host's own, at Γ and at M, and each is the mean of any states that the dopant splits, at one k-point of the cell. Its own states, a split-off one or another valley may lie further into the gap."], "members": [{"member": "C", "note": "In TASK the conduction edge is another state than in the other methods.", "HSE06": -0.04, "r²SCAN": -0.005, "TASK": 0.0, "LAK": -0.01}, {"member": "O", "note": "In r²SCAN, TASK and LAK it has a moment. In r²SCAN, TASK and LAK other states lie between the host's edges, so the cell's own gap is narrower. In TASK the conduction edge is another state than in the other methods.", "r²SCAN": 0.132, "TASK": -0.105, "LAK": 0.129}, {"member": "Si", "note": "In HSE06, r²SCAN, TASK and LAK it has a moment. In r²SCAN and TASK its carriers are neither clearly free nor clearly bound. In HSE06, r²SCAN, TASK and LAK a band edge isn't well defined. In TASK the conduction edge is another state than in the other methods."}, {"member": "S", "note": "In TASK the conduction edge is another state than in the other methods.", "HSE06": -0.013, "r²SCAN": 0.01, "TASK": 0.002, "LAK": 0.012}, {"member": "Ge", "note": "In r²SCAN, TASK and LAK it has a moment. In r²SCAN and TASK a band edge isn't well defined. In LAK other states lie between the host's edges, so the cell's own gap is narrower. In TASK the conduction edge is another state than in the other methods.", "LAK": -0.03}, {"member": "Se", "note": "In TASK the conduction edge is another state than in the other methods.", "HSE06": -0.023, "r²SCAN": 0.004, "TASK": 0.005, "LAK": 0.006}, {"member": "Te", "note": "In TASK the conduction edge is another state than in the other methods.", "HSE06": -0.06, "r²SCAN": -0.029, "TASK": -0.031, "LAK": -0.029}], "agreement": {"margin": 0.01, "all methods": {"on_each_member's_sign": {"agree": 1, "disagree": 2, "too_close_to_tell": 2}, "on_each_pair's_order": {"agree": 3, "disagree": 4, "too_close_to_tell": 3}}, "r²SCAN against LAK": {"on_each_member's_sign": {"agree": 2, "disagree": 0, "too_close_to_tell": 3}, "on_each_pair's_order": {"agree": 8, "disagree": 0, "too_close_to_tell": 2}, "mean_difference": 0.0008, "mean_absolute_difference_as_percent_of_the_mean_size": 6.5, "mean_absolute_difference_in_changes_between_members_as_percent_of_their_mean_size": 5.6}, "TASK against LAK": {"on_each_member's_sign": {"agree": 1, "disagree": 1, "too_close_to_tell": 3}, "on_each_pair's_order": {"agree": 3, "disagree": 4, "too_close_to_tell": 3}, "mean_difference": -0.0474, "mean_absolute_difference_as_percent_of_the_mean_size": 138.2, "mean_absolute_difference_in_changes_between_members_as_percent_of_their_mean_size": 147.0}, "HSE06 against LAK": {"on_each_member's_sign": {"agree": 1, "disagree": 1, "too_close_to_tell": 2}, "on_each_pair's_order": {"agree": 5, "disagree": 0, "too_close_to_tell": 1}, "mean_difference": -0.0287, "mean_absolute_difference_as_percent_of_the_mean_size": 201.8, "mean_absolute_difference_in_changes_between_members_as_percent_of_their_mean_size": 13.7}}}, {"quantity": "the change in the gap once the lattice is free, in eV", "methods_and_checks": ["Plane-wave PAW calculations in VASP 6.6.1 (our patched build) of ordered supercells with the undoped lattice, on r²SCAN's structures (with rVV10 in a layered host), with no spin–orbit coupling. Our own script unfolds their bands onto the host's. None of these functionals has the carriers' dynamical screening, which narrows a real doped crystal's gap, and only the hybrid has part of their exchange. The gap's narrowing by carriers missed our check: for Si in β-Ga₂O₃ and Zn in GaAs, HSE06 gave only about 12% of that inferred from measurements, and the meta-GGAs about 5%. For 11 isovalent dopants in tetrahedral hosts and In₂O₃, HSE06's change of gap, with the lattice free, always had the measured sign, and a median error of 0.02 eV, or 18% (15 to 34% in the meta-GGAs). It missed our check on the differences between one host's dopants. The array's shape matters. For 147 dopants in two shapes of cell, scaled to one concentration, r²SCAN's change of gap differed by a median of 0.012 eV (28% of it), and for one in ten by over 0.04 eV, or more than its own size. The edges are the host's own, at Γ and at M, and each is the mean of any states that the dopant splits, at one k-point of the cell. Its own states, a split-off one or another valley may lie further into the gap. To that is added the undoped host's change of gap, in r²SCAN, under the strain that would free the doped cell."], "members": [{"member": "C", "note": "In TASK the conduction edge is another state than in the other methods.", "HSE06": -0.077, "r²SCAN": -0.042, "LAK": -0.047}, {"member": "O", "note": "In r²SCAN, TASK and LAK it has a moment. In r²SCAN, TASK and LAK other states lie between the host's edges, so the cell's own gap is narrower. In TASK the conduction edge is another state than in the other methods.", "r²SCAN": 0.072, "LAK": 0.07}, {"member": "Si", "note": "In HSE06, r²SCAN, TASK and LAK it has a moment. In r²SCAN and TASK its carriers are neither clearly free nor clearly bound. In HSE06, r²SCAN, TASK and LAK a band edge isn't well defined. In TASK the conduction edge is another state than in the other methods."}, {"member": "S", "note": "In TASK the conduction edge is another state than in the other methods.", "HSE06": -0.03, "r²SCAN": -0.008, "LAK": -0.006}, {"member": "Ge", "note": "In r²SCAN, TASK and LAK it has a moment. In r²SCAN and TASK a band edge isn't well defined. In LAK other states lie between the host's edges, so the cell's own gap is narrower. In TASK the conduction edge is another state than in the other methods.", "LAK": -0.039}, {"member": "Se", "note": "In TASK the conduction edge is another state than in the other methods.", "HSE06": -0.034, "r²SCAN": -0.007, "LAK": -0.004}, {"member": "Te", "note": "In TASK the conduction edge is another state than in the other methods.", "HSE06": -0.059, "r²SCAN": -0.028, "LAK": -0.028}], "agreement": {"margin": 0.01, "all methods": {"on_each_member's_sign": {"agree": 3, "disagree": 0, "too_close_to_tell": 2}, "on_each_pair's_order": {"agree": 9, "disagree": 0, "too_close_to_tell": 1}}, "r²SCAN against LAK": {"on_each_member's_sign": {"agree": 3, "disagree": 0, "too_close_to_tell": 2}, "on_each_pair's_order": {"agree": 9, "disagree": 0, "too_close_to_tell": 1}, "mean_difference": 0.0004, "mean_absolute_difference_as_percent_of_the_mean_size": 7.7, "mean_absolute_difference_in_changes_between_members_as_percent_of_their_mean_size": 7.8}, "HSE06 against LAK": {"on_each_member's_sign": {"agree": 2, "disagree": 0, "too_close_to_tell": 2}, "on_each_pair's_order": {"agree": 5, "disagree": 0, "too_close_to_tell": 1}, "mean_difference": -0.0287, "mean_absolute_difference_as_percent_of_the_mean_size": 135.3, "mean_absolute_difference_in_changes_between_members_as_percent_of_their_mean_size": 13.9}}}, {"quantity": "the lattice's mean linear strain over the dopants' density, in Å³", "methods_and_checks": [{"for": ["C", "O", "Si", "Ge"], "about": "r²SCAN in VASP 6.6.1 (our patched build): the stress of an ordered supercell, relaxed at the undoped lattice, over the host's stiffness. Against measured lattices, for 17 dopants in Si, Ge, diamond, GaAs, GaSb and two oxides, the median error in the strain over the dopants' density was 0.25 Å³, or 9%, with every sign right, which passed our check. In those oxides, Nb's in SrTiO₃ was 1% too large, and Sn's in In₂O₃ 37% too small. It has no layered host."}, {"for": ["S", "Se", "Te"], "about": "r²SCAN in VASP 6.6.1 (our patched build): the stress of an ordered supercell, relaxed at the undoped lattice, over the host's stiffness. Against measured lattices, for 17 dopants in Si, Ge, diamond, GaAs, GaSb and two oxides, the median error in the strain over the dopants' density was 0.25 Å³, or 9%, with every sign right, which passed our check. In those oxides, Nb's in SrTiO₃ was 1% too large, and Sn's in In₂O₃ 37% too small. It has no layered host. "}], "members": [{"member": "C", "note": "In TASK the conduction edge is another state than in the other methods.", "r²SCAN": -7.15}, {"member": "O", "note": "In r²SCAN, TASK and LAK it has a moment. In r²SCAN, TASK and LAK other states lie between the host's edges, so the cell's own gap is narrower. In TASK the conduction edge is another state than in the other methods.", "r²SCAN": -5.1}, {"member": "Si", "note": "In HSE06, r²SCAN, TASK and LAK it has a moment. In r²SCAN and TASK its carriers are neither clearly free nor clearly bound. In HSE06, r²SCAN, TASK and LAK a band edge isn't well defined. In TASK the conduction edge is another state than in the other methods.", "r²SCAN": 1.87}, {"member": "S", "note": "In TASK the conduction edge is another state than in the other methods.", "r²SCAN": -0.24}, {"member": "Ge", "note": "In r²SCAN, TASK and LAK it has a moment. In r²SCAN and TASK a band edge isn't well defined. In LAK other states lie between the host's edges, so the cell's own gap is narrower. In TASK the conduction edge is another state than in the other methods.", "r²SCAN": 2.36}, {"member": "Se", "note": "In TASK the conduction edge is another state than in the other methods.", "r²SCAN": 1.64}, {"member": "Te", "note": "In TASK the conduction edge is another state than in the other methods.", "r²SCAN": 4.83}]}, {"quantity": "the Fermi level's depth into the conduction band, in eV", "methods_and_checks": ["Plane-wave PAW calculations in VASP 6.6.1 (our patched build) of ordered supercells with the undoped lattice, on r²SCAN's structures (with rVV10 in a layered host), with no spin–orbit coupling. Our own script unfolds their bands onto the host's. The rise of the absorption edge, or of the Fermi level over the valence edge, missed our check: for 10 donors in oxides and GaN, HSE06's was always above the measured one, by a median of 0.24 eV, or 82%, and the meta-GGAs' by 0.23 to 0.29 eV. It had the right order in 39 of the 41 pairs of one lab's samples that differ by over 0.05 eV. Between two shapes of cell, for 120 donors and acceptors in r²SCAN, the dopant's effect on the Fermi level differed by a median of 0.006 eV (2% of its depth), and for one in ten by over 0.04 eV (9%). Its effect on the mass differed by under 4% of the mass for nine in ten."], "members": [{"member": "S", "note": "In TASK the conduction edge is another state than in the other methods.", "HSE06": 0.285, "r²SCAN": 0.249, "TASK": 0.406, "LAK": 0.23}, {"member": "Se", "note": "In TASK the conduction edge is another state than in the other methods.", "HSE06": 0.292, "r²SCAN": 0.256, "TASK": 0.404, "LAK": 0.239}, {"member": "Te", "note": "In TASK the conduction edge is another state than in the other methods.", "HSE06": 0.305, "r²SCAN": 0.266, "TASK": 0.406, "LAK": 0.248}], "agreement": {"margin": 0.03, "all methods": {"on_each_member's_sign": {"agree": 3, "disagree": 0}, "on_each_pair's_order": {"agree": 0, "disagree": 0, "too_close_to_tell": 3}}, "r²SCAN against HSE06": {"on_each_member's_sign": {"agree": 3, "disagree": 0}, "on_each_pair's_order": {"agree": 0, "disagree": 0, "too_close_to_tell": 3}, "mean_difference": -0.037, "mean_absolute_difference_as_percent_of_the_mean_size": 12.6, "mean_absolute_difference_in_changes_between_members_as_percent_of_their_mean_size": null}, "TASK against HSE06": {"on_each_member's_sign": {"agree": 3, "disagree": 0}, "on_each_pair's_order": {"agree": 0, "disagree": 0, "too_close_to_tell": 3}, "mean_difference": 0.111, "mean_absolute_difference_as_percent_of_the_mean_size": 37.9, "mean_absolute_difference_in_changes_between_members_as_percent_of_their_mean_size": null}, "LAK against HSE06": {"on_each_member's_sign": {"agree": 3, "disagree": 0}, "on_each_pair's_order": {"agree": 0, "disagree": 0, "too_close_to_tell": 3}, "mean_difference": -0.055, "mean_absolute_difference_as_percent_of_the_mean_size": 18.7, "mean_absolute_difference_in_changes_between_members_as_percent_of_their_mean_size": null}}}, {"quantity": "the electrons' optical mass, in free electron masses", "methods_and_checks": ["Plane-wave PAW calculations in VASP 6.6.1 (our patched build) of ordered supercells with the undoped lattice, on r²SCAN's structures (with rVV10 in a layered host), with no spin–orbit coupling. Our own script unfolds their bands onto the host's. The masses missed our check against measured plasma energies: for 10 pairs of host and dopant, HSE06's median error was 32%, and the meta-GGAs' 19 to 34%. In HSE06, Mo in In₂O₃ got no mass, and counts as a miss. P in Ge was within 1%, Sn in In₂O₃ about 10% too light, C in GaAs 45% too heavy, and Nb in SrTiO₃ 65% too light. Two labs' masses for Al in ZnO themselves differ by a factor of 1.8. Between two shapes of cell, for 120 donors and acceptors in r²SCAN, the dopant's effect on the Fermi level differed by a median of 0.006 eV (2% of its depth), and for one in ten by over 0.04 eV (9%). Its effect on the mass differed by under 4% of the mass for nine in ten."], "members": [{"member": "S", "note": "In TASK the conduction edge is another state than in the other methods.", "HSE06": 0.416, "r²SCAN": 0.432, "TASK": 0.455, "LAK": 0.469}, {"member": "Se", "note": "In TASK the conduction edge is another state than in the other methods.", "HSE06": 0.41, "r²SCAN": 0.425, "TASK": 0.457, "LAK": 0.459}, {"member": "Te", "note": "In TASK the conduction edge is another state than in the other methods.", "HSE06": 0.409, "r²SCAN": 0.426, "TASK": 0.449, "LAK": 0.458}], "agreement": {"margin": 0.03, "all methods": {"on_each_member's_sign": {"agree": 3, "disagree": 0}, "on_each_pair's_order": {"agree": 0, "disagree": 0, "too_close_to_tell": 3}}, "r²SCAN against HSE06": {"on_each_member's_sign": {"agree": 3, "disagree": 0}, "on_each_pair's_order": {"agree": 0, "disagree": 0, "too_close_to_tell": 3}, "mean_difference": 0.016, "mean_absolute_difference_as_percent_of_the_mean_size": 3.9, "mean_absolute_difference_in_changes_between_members_as_percent_of_their_mean_size": null}, "TASK against HSE06": {"on_each_member's_sign": {"agree": 3, "disagree": 0}, "on_each_pair's_order": {"agree": 0, "disagree": 0, "too_close_to_tell": 3}, "mean_difference": 0.042, "mean_absolute_difference_as_percent_of_the_mean_size": 10.2, "mean_absolute_difference_in_changes_between_members_as_percent_of_their_mean_size": null}, "LAK against HSE06": {"on_each_member's_sign": {"agree": 3, "disagree": 0}, "on_each_pair's_order": {"agree": 0, "disagree": 0, "too_close_to_tell": 3}, "mean_difference": 0.0503, "mean_absolute_difference_as_percent_of_the_mean_size": 12.2, "mean_absolute_difference_in_changes_between_members_as_percent_of_their_mean_size": null}}}, {"quantity": "the electrons' optical mass over that of the undoped host's rigid bands with as many, less one, in %", "methods_and_checks": ["Plane-wave PAW calculations in VASP 6.6.1 (our patched build) of ordered supercells with the undoped lattice, on r²SCAN's structures (with rVV10 in a layered host), with no spin–orbit coupling. Our own script unfolds their bands onto the host's. Between two shapes of cell, for 120 donors and acceptors in r²SCAN, the dopant's effect on the Fermi level differed by a median of 0.006 eV (2% of its depth), and for one in ten by over 0.04 eV (9%). Its effect on the mass differed by under 4% of the mass for nine in ten."], "members": [{"member": "S", "note": "In TASK the conduction edge is another state than in the other methods.", "HSE06": -2.0, "r²SCAN": 2.0, "TASK": -3.0, "LAK": 2.0}, {"member": "Se", "note": "In TASK the conduction edge is another state than in the other methods.", "HSE06": -4.0, "r²SCAN": 0.0, "TASK": -3.0, "LAK": 0.0}, {"member": "Te", "note": "In TASK the conduction edge is another state than in the other methods.", "HSE06": -4.0, "r²SCAN": 0.0, "TASK": -4.0, "LAK": 0.0}], "agreement": {"margin": 8.0, "all methods": {"on_each_member's_sign": {"agree": 0, "disagree": 0, "too_close_to_tell": 3}, "on_each_pair's_order": {"agree": 0, "disagree": 0, "too_close_to_tell": 3}}, "r²SCAN against HSE06": {"on_each_member's_sign": {"agree": 0, "disagree": 0, "too_close_to_tell": 3}, "on_each_pair's_order": {"agree": 0, "disagree": 0, "too_close_to_tell": 3}, "mean_difference": 4.0, "mean_absolute_difference_as_percent_of_the_mean_size": null, "mean_absolute_difference_in_changes_between_members_as_percent_of_their_mean_size": null}, "TASK against HSE06": {"on_each_member's_sign": {"agree": 0, "disagree": 0, "too_close_to_tell": 3}, "on_each_pair's_order": {"agree": 0, "disagree": 0, "too_close_to_tell": 3}, "mean_difference": 0.0, "mean_absolute_difference_as_percent_of_the_mean_size": null, "mean_absolute_difference_in_changes_between_members_as_percent_of_their_mean_size": null}, "LAK against HSE06": {"on_each_member's_sign": {"agree": 0, "disagree": 0, "too_close_to_tell": 3}, "on_each_pair's_order": {"agree": 0, "disagree": 0, "too_close_to_tell": 3}, "mean_difference": 4.0, "mean_absolute_difference_as_percent_of_the_mean_size": null, "mean_absolute_difference_in_changes_between_members_as_percent_of_their_mean_size": null}}}]}